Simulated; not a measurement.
{"formula": "Ba7Fe(BO3)6", "space_group": "R-3", "property": "Raman spectrum", "method": {"name": "harmonic modes at Γ, from force constants by displacements in r²SCAN+U", "program": "The DFT code, with our own scripts for the modes and their symmetries", "known_error": "In our tests on 8 metals, half of 23 measured Raman lines were met within 2.1%, but three were 13 to 15% off."}, "notes": ["Only a few kinds of bond are examined in naming a mode's motion, so it may also stretch others.", "The lines' areas aren't calculated.", "Scattering by magnons is left out.", "The k-points can move a metal's low modes far: in our tests a denser mesh raised one by half in one metal, and made a large imaginary one real in another.", "The remaining notes are on the crystal's structure and ground state.", "r²SCAN+U can choose the wrong magnetic order, or give one to a crystal that really has none."], "caution": "Some of these results are doubtful; see the notes after them.", "values": {"lines_allowed_by_symmetry": 30, "strongest_line_cm-1": null, "strongest_line_percent_of_area": null, "strongest_line_efficiency_1e-9_per_cm_per_sr": null, "total_efficiency_1e-9_per_cm_per_sr": null, "lines": [{"frequency_cm-1": 62, "symmetry": "Ag", "kinetic_energy_and_motion": "Ba 86%"}, {"frequency_cm-1": 72, "symmetry": "Eg", "kinetic_energy_and_motion": "Ba 97%"}, {"frequency_cm-1": 84, "symmetry": "Ag", "kinetic_energy_and_motion": "Ba 83%, O 16%"}, {"frequency_cm-1": 92, "symmetry": "Eg", "kinetic_energy_and_motion": "Ba 95%"}, {"frequency_cm-1": 98, "symmetry": "Ag", "kinetic_energy_and_motion": "Ba 96%"}, {"frequency_cm-1": 115, "symmetry": "Eg", "kinetic_energy_and_motion": "Ba 91%"}, {"frequency_cm-1": 153, "symmetry": "Ag", "kinetic_energy_and_motion": "O 75%; shifts BO₃ groups"}, {"frequency_cm-1": 154, "symmetry": "Eg", "kinetic_energy_and_motion": "O 81%; shifts BO₃ groups"}, {"frequency_cm-1": 174, "symmetry": "Ag", "kinetic_energy_and_motion": "O 90%"}, {"frequency_cm-1": 180, "symmetry": "Eg", "kinetic_energy_and_motion": "O 91%; turns BO₃ groups"}, {"frequency_cm-1": 199, "symmetry": "Eg", "kinetic_energy_and_motion": "O 94%; turns BO₃ groups"}, {"frequency_cm-1": 200, "symmetry": "Ag", "kinetic_energy_and_motion": "O 88%; turns BO₃ groups"}, {"frequency_cm-1": 227, "symmetry": "Eg", "kinetic_energy_and_motion": "O 82%, B 16%; shifts BO₃ groups"}, {"frequency_cm-1": 252, "symmetry": "Ag", "kinetic_energy_and_motion": "O 80%; shifts BO₃ groups"}, {"frequency_cm-1": 264, "symmetry": "Eg", "kinetic_energy_and_motion": "O 88%"}, {"frequency_cm-1": 270, "symmetry": "Ag", "kinetic_energy_and_motion": "O 88%"}, {"frequency_cm-1": 273, "symmetry": "Eg", "kinetic_energy_and_motion": "O 94%; turns BO₃ groups"}, {"frequency_cm-1": 326, "symmetry": "Ag", "kinetic_energy_and_motion": "O 92%; turns BO₃ groups"}, {"frequency_cm-1": 528, "symmetry": "Eg", "kinetic_energy_and_motion": "O 90%; bends BO₃ groups"}, {"frequency_cm-1": 532, "symmetry": "Ag", "kinetic_energy_and_motion": "O 91%; bends BO₃ groups"}, {"frequency_cm-1": 566, "symmetry": "Eg", "kinetic_energy_and_motion": "O 89%; bends BO₃ groups"}, {"frequency_cm-1": 572, "symmetry": "Ag", "kinetic_energy_and_motion": "O 83%, B 17%; bends BO₃ groups"}, {"frequency_cm-1": 749, "symmetry": "Eg", "kinetic_energy_and_motion": "B 79%, O 21%; bends BO₃ groups"}, {"frequency_cm-1": 756, "symmetry": "Ag", "kinetic_energy_and_motion": "B 77%, O 23%; bends BO₃ groups"}, {"frequency_cm-1": 852, "symmetry": "Eg", "kinetic_energy_and_motion": "O 98%; stretches B–O symmetrically"}, {"frequency_cm-1": 916, "symmetry": "Ag", "kinetic_energy_and_motion": "O 100%; stretches B–O symmetrically"}, {"frequency_cm-1": 1137, "symmetry": "Eg", "kinetic_energy_and_motion": "B 71%, O 29%; stretches B–O antisymmetrically"}, {"frequency_cm-1": 1158, "symmetry": "Ag", "kinetic_energy_and_motion": "B 67%, O 33%; stretches B–O antisymmetrically"}, {"frequency_cm-1": 1241, "symmetry": "Ag", "kinetic_energy_and_motion": "B 72%, O 28%; stretches B–O antisymmetrically"}, {"frequency_cm-1": 1249, "symmetry": "Eg", "kinetic_energy_and_motion": "B 72%, O 28%; stretches B–O antisymmetrically"}], "optical_modes_by_where_symmetry_allows_them": {"Raman": "15Ag + 15Eg", "infrared": "16Au + 16Eu"}}, "structure": {"cell": {"a": 13.056, "c": 9.61}, "sites": [["Ba", "3a", 0, 0, 0], ["Ba", "18f", 0.0425, 0.471, 0.3013], ["Fe", "3b", 0, 0, 0.5], ["B", "18f", 0.059, 0.1914, 0.2531], ["O", "18f", 0.0072, 0.254, 0.2057], ["O", "18f", 0.0367, 0.1479, 0.3893], ["O", "18f", 0.0395, 0.8645, 0.1712]], "relaxed_in": "r²SCAN+U (U = 2.5 eV on Fe)", "starting_structure": "a guess, made by putting other elements into another crystal's structure, and relaxing or resizing it with learned potentials"}, "ground_state": {"method": "r²SCAN+U", "program": "dft", "energy_above_hull_meV_per_atom": 5, "magnetic_order": "ferromagnetic", "kind_of_order_is_decided_in_this_method": false}, "notes_on_the_results": {"notes": ["In r²SCAN+U the crystal has no gap, so any laser would be in resonance.", "A separate calculation of its harmonic spectrum, by frozen waves, found no imaginary mode at its own wavevectors.", "The remaining notes are on the crystal's structure and ground state.", "The magnetic order is undecided, since the lowest states are too close to rank with confidence.", "The Fe ions lie on a symmetry axis and, by a rough count from the net moment, may have their d level partly filled. Uniform strains that split it led to no clearly lower state, but no run started from a Jahn–Teller distortion that alternates from ion to ion. So r²SCAN+U could have missed a gap that needs such a distortion, or an order of the orbitals or charges.", "The ground state's Fermi level lies less than 0.1 eV below a gap of about 2.4 eV, with 1 hole between them for every 32 atoms. A functional without exact exchange, or a high symmetry, can spread out a carrier that the real crystal traps.", "The crystal comes out as a metal with its U, which suits insulators: a U favours moments, and an order of charges or orbitals that would open a gap can be missed."]}, "run_times": {"this_property": ["r²SCAN+U finite-difference Γ-point phonons with their ground state (32 atoms, 6×6×6 k-mesh, spin-polarised): 1.8 h on 16 vCPUs (AMD EPYC)."]}}